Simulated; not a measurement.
{"material": "amorphous SiO₂/largely crystalline HfO₂ with an oxide layer of 75% Gd and 25% Sr", "family": "dipole layers between amorphous silica and largely crystalline hafnia", "design": {"dopant": "Sr", "codopant": "Gd", "share": 75}, "added_cations_1e14_per_cm2": {"Gd": 5.44, "Sr": 1.81}, "method": "Learned potentials made this structure. NEP89 quenched the two films, and PET-MAD relaxed them, and then, with every mass set to 25 u, melted the middle of the stack at 5000 K, held it at 3200 K for 4.5 ps, cooled it to 1400 K in 9 ps and then to 100 K, and relaxed it. r²SCAN in VASP at 420 eV (PAW, Γ point, dipole correction) then relaxed it for up to 12 steps, towards 0.12 eV/Å. Atoms tagged 0 stayed where the potentials put them, and those tagged 2 moved as one body. A threshold shift is the vacuum step of a blank, which is the same stack with a layer of HfO₂, less this stack's. The learned potential is poor for open 4f shells, so it melted Y in place of Gd, and only the DFT relaxation tells the two apart. There Gd is trivalent, with its 4f electrons held in the core, so their levels are left out of the gap. Our DFT code has no PAW file of Eu, Gd or Yb with 4f in the core, so VASP calculated these cells. The undoped ones are our DFT code's.", "check_against_measurements": "This method missed its check: for six elements, differences between mean shifts were 0.32 V off, where 0.25 was allowed and predicting no change gives 0.44. That supports a large change's direction, and not its size. The other quantities are unchecked. Measured with Gd alone, in other stacks: about −0.35 V from a cap of unknown dose, though +0.11 V without the gate's silicon overlayer (Caraveo-Frescas et al., Applied Physics Letters, 2012). Measured with Sr alone, in other stacks: the most negative of five caps of unknown dose (Kirsch et al., Applied Physics Letters, 2008), whose shifts were 0.25 to 0.6 V in size (Sivasubramani et al., VLSI Symposium 2007).", "limits": "There is no silicon channel, gate metal or fixed charge, and the layer was put at the interface by hand. The potentials have no explicit long-range electrostatics. PET-MAD's energies favour large dipoles more than r²SCAN's do, so it probably exaggerates differences between layers. The slab's free faces can set its gap. The melt's height is fixed by an assumed volume for each oxide, which the added thickness mostly repeats.", "note": "This is one small glass. Its step scatters from glass to glass by 0.6 to 1.2 V, depending on the layer, so only the mean of many is a prediction. A state's shares are of its weight inside VASP's PAW spheres, and another division would give other shares.", "zero_of_the_shifts": "The blank only adds HfO₂ to HfO₂, which should shift nothing, yet its vacuum step lies 0.26 ± 0.05 V from that of the stack with no layer, for an unknown cause. So the zero of these shifts is unsure by about that much, and those from the blank were mostly more negative than the measured ones.", "threshold_shift_of_all_cells_V": {"mean": -0.618, "standard_error": 0.074, "cells": 128, "mean_from_the_stack_with_no_layer": -0.353}, "r2SCAN": {"vacuum_step_hafnia_less_silica_eV": -1.703, "slab_gap_eV": 3.078, "highest_filled_state_shares": {"O": 0.94, "Si": 0.0, "Hf": 0.02, "Sr": 0.01, "Gd": 0.03}, "lowest_empty_state_shares": {"O": 0.15, "Si": 0.0, "Hf": 0.85, "Sr": 0.0, "Gd": 0.0}, "threshold_shift_V": 0.334, "largest_force_left_eV_per_angstrom": 0.063, "dopants": {"Gd": {"effective_coordination_number": 5.25, "oxygen_bond_angstrom": 2.273, "share_of_its_oxygens_on_Si": 0.63, "share_of_its_oxygens_on_Hf": 0.56}, "Sr": {"effective_coordination_number": 4.98, "oxygen_bond_angstrom": 2.513, "share_of_its_oxygens_on_Si": 0.67, "share_of_its_oxygens_on_Hf": 0.33}}, "Si_O_Si_bridges": 36, "oxygens_on_one_Si": 24, "O_O_bonds": 0}, "structure_from_the_learned_potentials": {"cell_angstrom": [10.5, 10.5, 29.0], "elements": "O O Si O O O O Si Si O O Si O O O Si O O Si Si Si O O Si O O O Si O O Si Si O O O O O Si Si O O O Si Si O O Si O O Si O O O O O O O O O Si O Si Si O O O O Si Si O O Si Hf O O O Hf Hf O O O Hf O Hf O Hf Hf O O Hf Hf O O O O Hf O O O O Hf Hf O Hf Hf O O O O O O O O O Hf Hf Hf Hf O O O O O Hf O O Hf O O O O Hf O O O Hf Hf O O O Hf O O O Sr O Gd Gd O O O Sr Gd O O O Gd Gd O O O O Gd", "tags": "1000101110101100011011011111001100111011010100010001010111100101000010001122121211112122222221222112121221121122111212221221111111121222112212211111111111111111111", "positions_angstrom": [[7.971, 0.778, 10.493], [0.514, 7.755, 7.901], [7.578, 5.099, 5.94], [5.448, 2.96, 7.294], [9.596, 10.418, 14.972], [6.96, 9.418, 5.722], [9.922, 2.16, 10.931], [6.762, 6.896, 16.392], [2.687, 0.512, 9.331], [1.35, 4.02, 5.355], [9.173, 3.306, 18.071], [0.034, 3.964, 6.34], [10.413, 10.071, 10.985], [0.478, 6.167, 11.956], [3.249, 5.728, 5.586], [6.077, 6.374, 8.193], [7.47, 6.648, 5.366], [9.754, 6.123, 9.451], [7.975, 3.621, 13.65], [3.808, 7.034, 6.35], [3.803, 3.756, 11.219], [7.643, 3.472, 10.366], [5.039, 7.69, 5.521], [8.286, 2.28, 11.155], [2.236, 4.286, 11.208], [3.396, 10.311, 10.67], [4.343, 3.771, 9.664], [6.847, 8.523, 11.877], [6.71, 7.757, 7.626], [0.316, 5.029, 7.531], [6.652, 0.264, 9.727], [4.081, 0.443, 16.519], [4.504, 6.445, 7.724], [2.979, 3.756, 7.427], [6.332, 9.265, 10.391], [4.72, 0.046, 12.934], [7.322, 5.362, 16.446], [4.164, 3.02, 8.251], [10.242, 0.806, 10.005], [8.023, 2.23, 12.768], [4.05, 3.232, 5.103], [1.896, 6.255, 9.509], [5.555, 2.891, 5.687], [2.306, 9.045, 14.796], [9.461, 0.794, 8.534], [3.743, 1.508, 8.659], [9.966, 0.881, 7.004], [5.423, 7.796, 12.29], [0.534, 10.145, 6.692], [2.902, 4.169, 5.835], [2.411, 9.718, 8.431], [6.05, 6.368, 9.781], [6.595, 4.036, 5.175], [4.751, 4.596, 12.146], [0.008, 2.388, 6.727], [4.433, 2.008, 16.232], [5.56, 1.189, 10.494], [8.076, 7.599, 11.547], [1.401, 8.476, 15.973], [0.559, 6.25, 8.542], [9.084, 4.483, 5.774], [4.431, 0.8, 11.577], [1.488, 8.949, 7.345], [1.324, 1.273, 9.636], [8.576, 0.774, 6.194], [6.12, 1.372, 5.512], [6.996, 5.216, 7.475], [7.029, 0.372, 6.448], [1.82, 5.879, 11.144], [2.605, 8.134, 6.459], [6.599, 0.377, 8.073], [6.583, 7.89, 6.002], [1.17, 0.112, 19.002], [0.092, 5.339, 19.924], [6.454, 5.577, 23.889], [1.535, 0.329, 22.083], [9.952, 3.475, 19.88], [2.646, 9.076, 22.365], [7.835, 2.456, 20.249], [9.312, 3.828, 21.885], [3.61, 8.096, 14.406], [9.514, 5.138, 16.558], [7.583, 2.079, 16.27], [6.825, 9.283, 18.09], [4.012, 2.079, 23.853], [9.914, 1.635, 15.725], [0.06, 0.326, 23.47], [4.065, 0.33, 21.889], [9.261, 2.079, 23.844], [2.649, 2.079, 22.374], [7.896, 5.576, 22.361], [9.259, 5.582, 23.84], [6.456, 9.072, 23.89], [3.277, 0.281, 17.967], [1.203, 2.077, 23.897], [5.311, 0.323, 23.474], [4.063, 3.826, 21.89], [4.425, 4.692, 15.829], [3.133, 10.433, 15.3], [6.782, 3.824, 22.082], [5.982, 3.542, 16.154], [5.31, 7.324, 23.468], [2.613, 9.63, 20.18], [5.31, 3.825, 23.475], [7.898, 2.076, 22.367], [9.885, 6.298, 15.023], [4.264, 2.123, 20.092], [1.533, 3.827, 22.084], [0.943, 2.26, 14.598], [6.043, 0.598, 18.645], [9.31, 7.326, 21.878], [6.782, 0.325, 22.08], [0.682, 1.883, 19.859], [7.787, 5.752, 20.271], [5.642, 3.527, 20.108], [0.058, 3.827, 23.473], [5.368, 9.121, 14.315], [2.646, 5.579, 22.367], [1.202, 5.579, 23.891], [9.314, 0.331, 21.882], [1.541, 9.419, 13.452], [4.06, 7.324, 21.883], [6.455, 2.073, 23.894], [4.352, 0.115, 19.774], [7.855, 8.314, 19.683], [0.735, 4.21, 16.566], [9.625, 7.139, 19.669], [8.435, 10.444, 17.893], [0.458, 0.663, 17.222], [9.118, 3.561, 14.864], [6.018, 7.179, 17.858], [0.057, 7.326, 23.465], [6.179, 3.335, 18.225], [1.529, 7.327, 22.073], [4.012, 9.075, 23.84], [7.896, 9.076, 22.359], [7.676, 1.801, 18.214], [7.118, 9.366, 13.23], [6.78, 7.326, 22.072], [1.204, 9.074, 23.89], [6.109, 6.956, 19.899], [9.262, 9.077, 23.835], [4.011, 5.579, 23.845], [3.577, 2.18, 11.766], [9.908, 8.51, 12.886], [5.396, 9.912, 16.303], [4.322, 7.732, 10.445], [4.256, 5.883, 13.84], [3.033, 6.77, 11.74], [9.544, 6.737, 17.767], [5.384, 8.87, 19.725], [1.314, 1.056, 12.565], [8.163, 5.569, 10.681], [7.736, 8.231, 16.476], [0.105, 8.906, 19.086], [6.512, 3.843, 14.246], [2.542, 3.485, 15.711], [9.936, 8.93, 16.676], [2.371, 4.842, 14.088], [4.981, 5.351, 19.946], [5.902, 7.192, 15.049], [8.612, 4.768, 12.704], [0.242, 4.844, 13.703]]}, "structure_after_r2SCAN": {"cell_angstrom": [10.5, 10.5, 29.0], "elements": "O O Si O O O O Si Si O O Si O O O Si O O Si Si Si O O Si O O O Si O O Si Si O O O O O Si Si O O O Si Si O O Si O O Si O O O O O O O O O Si O Si Si O O O O Si Si O O Si Hf O O O Hf Hf O O O Hf O Hf O Hf Hf O O Hf Hf O O O O Hf O O O O Hf Hf O Hf Hf O O O O O O O O O Hf Hf Hf Hf O O O O O Hf O O Hf O O O O Hf O O O Hf Hf O O O Hf O O O Sr O Gd Gd O O O Sr Gd O O O Gd Gd O O O O Gd", "tags": "1000101110101100011011011111001100111011010100010001010111100101000010001122121211112122222221222112121221121122111212221221111111121222112212211111111111111111111", "positions_angstrom": [[7.985, 0.848, 10.538], [0.514, 7.755, 7.901], [7.578, 5.099, 5.94], [5.448, 2.96, 7.294], [9.787, 10.942, 14.85], [6.96, 9.418, 5.722], [9.939, 2.22, 10.913], [6.913, 7.306, 16.286], [2.67, 0.533, 9.322], [1.35, 4.02, 5.355], [9.308, 3.729, 17.894], [0.034, 3.964, 6.34], [10.456, 10.123, 10.955], [0.622, 6.386, 11.884], [3.249, 5.728, 5.586], [6.077, 6.374, 8.193], [7.47, 6.648, 5.366], [9.783, 6.126, 9.468], [8.066, 3.903, 13.577], [3.808, 7.034, 6.35], [3.833, 3.844, 11.196], [7.626, 3.492, 10.324], [5.039, 7.69, 5.521], [8.31, 2.362, 11.168], [2.277, 4.407, 11.225], [3.416, 10.376, 10.663], [4.348, 3.813, 9.637], [6.923, 8.645, 11.813], [6.71, 7.757, 7.626], [0.316, 5.029, 7.531], [6.687, 0.356, 9.718], [4.172, 0.846, 16.346], [4.504, 6.445, 7.724], [2.979, 3.756, 7.427], [6.383, 9.35, 10.333], [4.813, 0.241, 12.899], [7.478, 5.777, 16.376], [4.164, 3.02, 8.251], [10.257, 0.859, 9.992], [8.075, 2.446, 12.794], [4.05, 3.232, 5.103], [1.944, 6.291, 9.436], [5.555, 2.891, 5.687], [2.448, 9.346, 14.778], [9.461, 0.794, 8.534], [3.743, 1.508, 8.659], [9.966, 0.881, 7.004], [5.478, 7.975, 12.233], [0.534, 10.145, 6.692], [2.902, 4.169, 5.835], [2.411, 9.718, 8.431], [6.029, 6.428, 9.774], [6.595, 4.036, 5.175], [4.824, 4.652, 12.101], [0.008, 2.388, 6.727], [4.596, 2.392, 16.05], [5.571, 1.28, 10.444], [8.111, 7.679, 11.48], [1.604, 8.849, 16.038], [0.559, 6.25, 8.542], [9.084, 4.483, 5.774], [4.435, 0.92, 11.53], [1.488, 8.949, 7.345], [1.32, 1.327, 9.576], [8.576, 0.774, 6.194], [6.12, 1.372, 5.512], [6.996, 5.216, 7.475], [7.029, 0.372, 6.448], [1.933, 6.008, 11.074], [2.605, 8.134, 6.459], [6.599, 0.377, 8.073], [6.583, 7.89, 6.002], [1.294, 0.582, 18.884], [0.174, 5.823, 19.731], [6.579, 6.086, 23.696], [1.66, 0.838, 21.89], [10.07, 3.959, 19.698], [2.771, 9.585, 22.172], [7.984, 2.944, 20.088], [9.436, 4.336, 21.692], [3.776, 8.44, 14.41], [9.623, 5.607, 16.413], [7.661, 2.466, 16.15], [6.944, 9.754, 17.922], [4.136, 2.588, 23.661], [10.032, 2.125, 15.665], [0.184, 0.835, 23.278], [4.19, 0.839, 21.696], [9.385, 2.588, 23.652], [2.774, 2.588, 22.181], [8.02, 6.085, 22.169], [9.383, 6.091, 23.648], [6.58, 9.581, 23.697], [3.4, 0.767, 17.822], [1.327, 2.586, 23.705], [5.435, 0.832, 23.282], [4.187, 4.335, 21.697], [4.571, 5.103, 15.809], [3.147, 10.846, 15.188], [6.906, 4.334, 21.89], [6.095, 3.934, 16.04], [5.434, 7.833, 23.275], [2.75, 10.127, 20.027], [5.434, 4.334, 23.282], [8.022, 2.585, 22.174], [9.998, 6.661, 14.831], [4.436, 2.624, 19.923], [1.657, 4.336, 21.891], [1.01, 2.749, 14.475], [6.163, 1.064, 18.468], [9.434, 7.835, 21.685], [6.907, 0.834, 21.887], [0.82, 2.394, 19.704], [7.881, 6.246, 20.107], [5.773, 4.056, 19.945], [0.182, 4.336, 23.28], [5.543, 9.398, 14.247], [2.77, 6.088, 22.175], [1.326, 6.088, 23.699], [9.438, 0.84, 21.69], [1.596, 9.553, 13.448], [4.185, 7.833, 21.691], [6.579, 2.582, 23.701], [4.487, 0.623, 19.589], [7.969, 8.799, 19.525], [0.826, 4.662, 16.425], [9.734, 7.635, 19.486], [8.558, 10.909, 17.767], [0.604, 1.148, 17.124], [9.176, 3.942, 14.822], [6.164, 7.64, 17.733], [0.182, 7.835, 23.272], [6.322, 3.794, 18.09], [1.653, 7.836, 21.88], [4.137, 9.584, 23.647], [8.02, 9.585, 22.167], [7.796, 2.254, 18.083], [7.244, 9.554, 13.109], [6.904, 7.835, 21.88], [1.328, 9.583, 23.697], [6.204, 7.473, 19.75], [9.386, 9.586, 23.642], [4.135, 6.088, 23.652], [3.55, 2.273, 11.716], [10.042, 8.479, 12.746], [5.468, 10.292, 16.179], [4.364, 7.943, 10.308], [4.47, 6.154, 13.699], [3.176, 6.882, 11.632], [9.653, 7.227, 17.598], [5.506, 9.376, 19.552], [1.225, 1.197, 12.654], [8.102, 5.627, 10.593], [7.836, 8.687, 16.311], [0.214, 9.39, 18.97], [6.616, 4.28, 14.14], [2.686, 3.882, 15.693], [10.085, 9.41, 16.533], [2.553, 5.173, 14.027], [5.102, 5.857, 19.787], [6.076, 7.5, 14.924], [8.767, 4.939, 12.566], [0.42, 5.031, 13.628]]}, "run_times": ["melt and quench of 2 cells with the learned potential PET-MAD, 64 runs (163 atoms): 2,127 to 6,183 s each on 4 vCPUs (AMD EPYC, Intel Xeon).", "r²SCAN relaxation in VASP, 128 runs (163 atoms): 764 to 6,133 s each on 16 vCPUs (AMD EPYC, Intel Xeon).", "HSE06 single point in VASP, 4 runs (163 atoms): 1,410 to 1,821 s each on 16 vCPUs (AMD EPYC, Intel Xeon)."]}